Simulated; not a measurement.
{"series": "MoCl5* + Al* → MoCl4* + AlCl* on Mo(321)", "what_changes": "the layer that covers the face", "about": "These values are gathered from the members' own records, and the series may have further members that aren't given here. A pair of members is compared in the methods that have both. The methods disagree on it if two put it in opposite orders, each by more than any stated margin, and it's otherwise too close to tell if one is within that margin. Signs are counted likewise. A percentage is null where the mean size is within the margin. Agreement between methods doesn't show that they're right.", "quantities": [{"quantity": "the top above the reactants, in eV", "methods_and_checks": ["Plane-wave PAW DFT. rev-vdW-DF2 made the structures and vibrations, from starts that learned potentials proposed, and r²SCAN+rVV10, optB88-vdW and RPBE are single points on those structures. optB88-vdW is close kin to rev-vdW-DF2, so their agreement shows little. RPBE has no dispersion, so it binds large fragments too weakly, to the slab and to each other. A star marks what is adsorbed. Energies are electronic, with no zero-point energy unless they say so. PET-MAD ran with D3 dispersion. A covered cell keeps its whole layer, and no barrier to getting through that is counted. Against 15 barriers of small molecules on Ru, Rh, Ir and NiAl, derived from measurements (three are those of functionals that match molecular beams, one of them RPBE), the mean absolute error was 0.41 eV (46% of the mean size) in rev-vdW-DF2, 0.50 (55%) in r²SCAN+rVV10, 0.35 (39%) in optB88-vdW and 0.16 (18%) in RPBE. On average rev-vdW-DF2 put the 7 from the gas 0.56 eV (77%) too low, the 5 splittings on the surface 0.29 eV (31%) too low and the 3 recombinations 0.28 eV (22%) too high. In rev-vdW-DF2, 29 differences between them of over 0.2 eV (0.87 on average) were 58% off, and 86% had the right sign. So rev-vdW-DF2 missed our pass mark (0.2 eV and 25%, with differences under 50% off and 85% right in sign). RPBE met it. Trends between faces are barely tested. No measured case had a halogen, a precursor or a large ligand, or was on Mo or a silicide. That check is of clean faces. Among spectators only two values were checked, water's binding among O on Ru and CO's barrier to burning among O on Rh (with 0.44 of a layer, against the measured 0.5), and the mean absolute error was 0.18 eV (20% of the mean size) in rev-vdW-DF2, 0.33 (37%) in r²SCAN+rVV10, 0.18 (21%) in optB88-vdW and 0.27 (30%) in RPBE. These are too few for a pass."], "members": [{"member": "none", "rev-vdW-DF2": 0.84, "r²SCAN+rVV10": 0.96, "optB88-vdW": 0.77, "RPBE": 0.64}, {"member": "Al*, 6 in the cell, or 5.4 a nm²", "note": "Its own record lists doubts.", "rev-vdW-DF2": 0.22, "r²SCAN+rVV10": 0.21, "optB88-vdW": 0.16, "RPBE": -0.03}], "agreement": {"margin": 0.05, "all methods but RPBE": {"on_each_member's_sign": {"agree": 2, "disagree": 0}, "on_each_pair's_order": {"agree": 1, "disagree": 0}}, "all methods": {"on_each_member's_sign": {"agree": 1, "disagree": 0, "too_close_to_tell": 1}, "on_each_pair's_order": {"agree": 1, "disagree": 0}}, "r²SCAN+rVV10 against rev-vdW-DF2": {"on_each_member's_sign": {"agree": 2, "disagree": 0}, "on_each_pair's_order": {"agree": 1, "disagree": 0}, "mean_difference": 0.055, "mean_absolute_difference_as_percent_of_the_mean_size": 12.3, "mean_absolute_difference_in_changes_between_members_as_percent_of_their_mean_size": 21.0}, "optB88-vdW against rev-vdW-DF2": {"on_each_member's_sign": {"agree": 2, "disagree": 0}, "on_each_pair's_order": {"agree": 1, "disagree": 0}, "mean_difference": -0.065, "mean_absolute_difference_as_percent_of_the_mean_size": 12.3, "mean_absolute_difference_in_changes_between_members_as_percent_of_their_mean_size": 1.6}, "RPBE against rev-vdW-DF2": {"on_each_member's_sign": {"agree": 1, "disagree": 0, "too_close_to_tell": 1}, "on_each_pair's_order": {"agree": 1, "disagree": 0}, "mean_difference": -0.225, "mean_absolute_difference_as_percent_of_the_mean_size": 42.5, "mean_absolute_difference_in_changes_between_members_as_percent_of_their_mean_size": 8.1}}}]}